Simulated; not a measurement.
{"formula": "MgMnP4O12", "space_group": "C2/c", "property": "relaxed structure and formation energy", "method": {"name": "r²SCAN+U (U = 1.7 eV on Mn)", "program": "dft", "known_error": "On oxides and halides with a U in our tests, it missed measured formation enthalpies by 0.03 eV per atom and volumes by 1% on average. Its competing phases and elements may have used any of our builds. Put on one zero, their energies agreed within 0.13 meV per atom in nine of ten, but about one magnetic run in fifty ended in another state."}, "notes": ["A learned potential took the relaxation's first steps, and DFT finished it. No distortion of lower symmetry was looked for, except any that an order of spins or orbitals brings, so the crystal may be unstable against one.", "The hull is built from a list of measured and predicted phases of these elements, in the same method. Most of those were relaxed by a learned potential and then loosely by DFT, which in a few left the potential's cell as it was.", "The energies of the metals with a U, and of O₂, F₂ and Cl₂, each have a shift that is fitted to measured formation enthalpies.", "A label such as P1 counts that element's sites, in the structure's order.", "The formation energy is relative to hcp Mg, Mn's fitted energy, black P (measured enthalpies usually start from red P or else from white P, which lies higher) and O₂'s fitted energy.", "Our list of phases has no other structure of this formula, so none was compared.", "The relaxed crystal is itself among the listed phases, one from the Materials Project.", "In our tests on oxides of divalent Mn or Ni, the gap in r²SCAN with a U was mostly too narrow, by up to 1.8 eV.", "r²SCAN+U can choose the wrong magnetic order, or give one to a crystal that really has none."], "structure": {"cell": {"a": 11.94, "b": 8.323, "c": 10.236, "beta": 119.55}, "sites": [["Mg", "4e", 0, 0.546, 0.25], ["Mn", "4c", 0.25, 0.25, 0], ["P", "8f", 0.0098, 0.2404, 0.4796], ["P", "8f", 0.1966, 0.0107, 0.6925], ["O", "8f", 0.0281, 0.378, 0.4025], ["O", "8f", 0.0416, 0.2669, 0.9139], ["O", "8f", 0.0785, 0.1095, 0.1434], ["O", "8f", 0.1433, 0.1463, 0.5652], ["O", "8f", 0.1987, 0.4273, 0.8228], ["O", "8f", 0.2285, 0.077, 0.84]], "relaxed_in": "r²SCAN+U (U = 1.7 eV on Mn)", "before_relaxation": {"source": "a calculated one from the Materials Project", "space_group": "C2/c", "cell": {"a": 12.083, "b": 8.458, "c": 10.284, "beta": 119.22}, "sites": [["Mg", "4e", 0, 0.5406, 0.25], ["Mn", "4c", 0.25, 0.25, 0], ["P", "8f", 0.0091, 0.2398, 0.4788], ["P", "8f", 0.1954, 0.0105, 0.6928], ["O", "8f", 0.0296, 0.3761, 0.4028], ["O", "8f", 0.0436, 0.2687, 0.9157], ["O", "8f", 0.079, 0.1101, 0.1462], ["O", "8f", 0.1409, 0.145, 0.5649], ["O", "8f", 0.2005, 0.4284, 0.8236], ["O", "8f", 0.2279, 0.0767, 0.8408]]}}, "values": {"formation_energy_eV_per_atom": -2.555, "energy_above_hull_meV_per_atom": 5, "band_gap_eV": 4.75, "gap_is_direct": false, "least_direct_gap_eV": 4.77, "density_g_per_cm3": 2.97, "volume_Å3_per_atom": 12.29, "magnetic_order": "antiferromagnetic", "kind_of_order_is_decided_in_this_method": true, "net_moment_μB_per_formula_unit": 0.0, "dimensions_of_bonding": 3, "is_polar": false, "nearest_neighbours_Å": {"P–O": 1.47, "Mg–O": 2.0, "Mn–O": 2.1}, "neighbours": {"Mg": "6 O (2 at 2.00, 2 at 2.12 and 2 at 2.16 Å) [MgO₆ octahedron, angles 82 to 94°]", "Mn": "6 O (2 at 2.10, 2 at 2.18 and 2 at 2.20 Å) [MnO₆ octahedron, angles 80 to 100°]", "P1 and P2": "4 O at 1.47 to 1.60 Å", "O1": "1 P at 1.47 Å and 1 Mg at 2.00 Å", "O2 and O5": "1 P at 1.50 to 1.51 Å, 1 Mg at 2.12 to 2.16 Å and 1 Mn at 2.18 to 2.20 Å", "O3 and O4": "2 P at 1.59 to 1.60 Å (133 to 144° apart)", "O6": "1 P at 1.47 Å and 1 Mn at 2.10 Å (P–O–Mn 158°)"}, "shortest_distances_of_other_pairs_Å": {"Mg–Mn": 3.29}, "lowest_mixture_of_other_formulas": [{"formula": "MnP2O6", "space_group": "C2/c", "share_of_atoms": 0.5, "formation_energy_eV_per_atom": -2.427}, {"formula": "MgP2O6", "space_group": "C2/c", "share_of_atoms": 0.5, "formation_energy_eV_per_atom": -2.693}], "energy_above_that_mixture_meV_per_atom": 5}, "notes_on_the_results": {"notes": ["Through its 6 O, Mg shares edges with 2 Mn, and corners with 6 P. Through its 6 O, Mn shares edges with 2 Mg, and corners with 6 P. Through its 4 O, P1 shares corners with 2 Mg, 1 Mn and 2 P (P–O–P 133 to 144°). Through its 4 O, P2 shares corners with 1 Mg, 2 Mn and 2 P (P–O–P 133 to 144°).", "Occupations of the d shells' natural orbitals, out of 1 for each spin, with U = 1.7 eV on Mn: Mn, majority 1.00 × 3, 0.99 × 2 and minority 0.08 × 2, 0.03 × 2, 0.01.", "The band gap is indirect, from the zone-boundary point k = (1, 0, −0.5) to Γ. The least direct gap lies at Γ. Here k is in the reciprocal axes of the conventional cell."]}, "run_times": {"relaxation_and_ground_state": ["The learned potential PET-OMat, first guess at the structure, which DFT may not use (36 atoms): 14 s on 4 vCPUs (AMD EPYC).", "r²SCAN+U single point, 11 runs (spin-polarised): from 8 s (36 atoms, 30 k-points, light settings) to 35 s (36 atoms, 100 k-points) on 16 vCPUs (AMD EPYC), summing to 3.6 min.", "r²SCAN+U relaxation (36 atoms, 30 k-points, spin-polarised, 7 steps): 32 s on 16 vCPUs (AMD EPYC).", "r²SCAN+U single point with band energies, 2 runs (36 atoms, 100 k-points, spin-polarised): 64 s (bands at 50 k-points) and 67 s (bands at 69 k-points) on 16 vCPUs (AMD EPYC).", "Together these used 1.7 vCPU-hours."]}}